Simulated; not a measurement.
{"formula": "Zr3NiRh2", "space_group": "Cmmm", "property": "relaxed structure and formation energy", "method": {"name": "r²SCAN", "program": "dft", "known_error": "On alloys and other crystals with few anions or none in our tests, it missed measured formation enthalpies by 0.05 eV per atom and volumes by 1.5% on average. Its competing phases and elements may have used any of our builds. Put on one zero, their energies agreed within 0.13 meV per atom in nine of ten, but about one magnetic run in fifty ended in another state."}, "notes": ["A learned potential took the relaxation's first steps, and DFT finished it. No distortion of lower symmetry was looked for, except any that an order of spins or orbitals brings, so the crystal may be unstable against one.", "The hull is built from a list of measured and predicted phases of these elements, in the same method. Most of those were relaxed by a learned potential and then loosely by DFT, which in a few left the potential's cell as it was.", "In our tests the cohesive energies of 22 transition metals missed by 0.4 eV per atom on average, and a compound carries its elements' errors in proportion.", "The states at the Fermi level are averaged over about 0.1 eV.", "A label such as Zr1 counts that element's sites, in the structure's order.", "The formation energy is relative to ω-Zr (lower in r²SCAN than its usual form), ferromagnetic fcc Ni and fcc Rh.", "Our list of phases has no other structure of this formula, so none was compared."], "values": {"formation_energy_eV_per_atom": -0.638, "energy_above_hull_meV_per_atom": 95, "cohesive_energy_eV_per_atom": 6.07, "band_gap_eV": 0.0, "states_at_fermi_level_per_eV_per_atom": 0.97, "unenhanced_sommerfeld_coefficient_mJ_per_K2_per_mol_of_atoms": 2.29, "density_g_per_cm3": 8.65, "volume_Å3_per_atom": 17.22, "magnetic_order": "none", "kind_of_order_is_decided_in_this_method": false, "list_of_orders": [{"order": "parallel spins (0.2 μB on Ni)", "energy_meV_per_magnetic_atom": -1.9}, {"order": "no moments", "energy_meV_per_magnetic_atom": 0}], "dimensions_of_bonding": 3, "is_polar": false, "nearest_neighbours_Å": {"Zr–Ni": 2.77, "Zr–Rh": 2.82}, "neighbours": {"Zr1": "4 Ni at 2.81 Å, 4 Rh at 2.86 Å and 6 Zr at 3.22 Å", "Zr2": "2 Ni at 2.77 Å, 6 Rh (4 at 2.82 and 2 at 2.84 Å) and 6 Zr (4 at 3.22 and 2 at 3.36 Å)", "Ni": "8 Zr (4 at 2.77 and 4 at 2.81 Å), 2 Ni at 3.22 Å and 4 Rh at 3.30 Å", "Rh": "8 Zr (4 at 2.82, 2 at 2.84 and 2 at 2.86 Å), 4 Rh (2 at 3.21 and 2 at 3.22 Å) and 2 Ni at 3.30 Å"}, "lowest_mixture_of_other_formulas": [{"formula": "ZrRh", "space_group": "Pnma", "share_of_atoms": 0.667, "formation_energy_eV_per_atom": -0.871, "structure_is_from": "the Materials Project"}, {"formula": "ZrNi", "space_group": "Cmcm", "share_of_atoms": 0.333, "formation_energy_eV_per_atom": -0.456, "structure_is_from": "the Materials Project"}], "energy_above_that_mixture_meV_per_atom": 95}, "structure": {"cell": {"a": 4.616, "b": 13.891, "c": 3.223}, "sites": [["Zr", "2a", 0, 0, 0], ["Zr", "4i", 0, 0.3381, 0], ["Ni", "2c", 0.5, 0, 0.5], ["Rh", "4j", 0, 0.1698, 0.5]], "relaxed_in": "r²SCAN", "before_relaxation": {"source": "a calculated one from the Alexandria database", "space_group": "Cmmm", "cell": {"a": 4.638, "b": 13.892, "c": 3.279}, "sites": [["Zr", "2a", 0, 0, 0], ["Zr", "4i", 0, 0.3375, 0], ["Ni", "2c", 0.5, 0, 0.5], ["Rh", "4j", 0, 0.1687, 0.5]]}}, "notes_on_the_results": {"notes": ["No state is clearly lower than this one, of those found from 12 collinear starts. The list's distances and energies, per Ni, are from rougher runs with fewer k-points, on the structure relaxed from parallel spins. With the two compared states relaxed and with the full k-points, this state lies 0.1 meV per Ni above parallel spins. That is so slight that the simpler state is shown by convention."]}, "run_times": {"relaxation_and_ground_state": ["The learned potential PET-OMat, first guess at the structure, which DFT may not use (6 atoms): 11 s on 4 vCPUs (AMD EPYC).", "r²SCAN single point, 20 runs: from 10 s (6 atoms, 320 k-points, light settings) to 83 s (6 atoms, 864 k-points, spin-polarised) on 4 vCPUs (Intel Xeon), summing to 12 min.", "r²SCAN single point, 2 runs (12 atoms, spin-polarised, light settings): 11 s (168 k-points) and 21 s (192 k-points) on 16 vCPUs.", "r²SCAN relaxation (6 atoms, 360 k-points, 8 steps): 31 s on 4 vCPUs (Intel Xeon).", "r²SCAN relaxation, 2 runs (6 atoms, 864 k-points, 6 steps): 13 s and 44 s (spin-polarised) on 16 vCPUs (Intel Xeon).", "r²SCAN single point with band energies (6 atoms, 432 k-points, bands at 318 k-points): 7 s on 16 vCPUs (AMD EPYC).", "Together these used 75 vCPU-minutes."]}}